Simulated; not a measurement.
{"formula": "Mg4PdAgAu2", "space_group": "R-3m", "property": "optical response and colour of a metal", "method": {"name": "r²SCAN", "program": "dft", "known_error": "In our tests on 21 metals, its reflectance near 633 nm missed the measured one by 4 percentage points in the median, but by 19 to 28 in copper, TiN and AuAl₂, and in an earlier test by 38 in VN."}, "notes": ["The spectrum is that of independent particles, without local fields or spin–orbit coupling. The free electrons' damping isn't calculated, but taken as 0.1 eV. The transitions between bands are smeared by 0.1 eV, and their lifetimes, which would smooth peaks and dips, are left out.", "A reflectance is a flat surface's at normal incidence, and the colour is that of its mirror reflection in daylight. They and ε are means over polarisations. The film is free-standing and has that mean ε, and the sunlight is AM1.5G. The sphere is far smaller than the wavelength, and a value for a range is a mean over photon energy. The dip is the lowest clear local minimum from 390 to 750 nm, and its place is only rough.", "r²SCAN puts the filled d bands of Au too high, so any transitions from them begin too low, in a true metal by some tenths of an eV.", "The lowest plasmon is taken as the first energy at which ε₁ rises through zero with an ε₂ under 2, or under 5 if that zero is sharp."], "values": {"unscreened_plasma_energy_of_free_electrons_eV": 7.18, "least_unscreened_plasma_energy_over_polarisations_eV": 6.45, "polarisation_of_plasmon_and_onset": "across c", "lowest_plasmon_eV": null, "interband_onset_eV": null, "reflectance_percent": {"450 nm": 76, "550 nm": 74, "633 nm": 73, "650 nm": 74}, "permittivity_at_633_nm": {"ε1": -15, "ε2": 14}, "dip_in_reflectance": {"wavelength_nm": 580, "reflectance_percent": 71}, "interband_ε2": {"0.5 eV": 80, "0.75 eV": 29, "1 eV": 24, "1.25 eV": 17, "1.5 eV": 11, "2 eV": 13, "3 eV": 4.9, "5 eV": 3.0}, "plasmonic_quality_−ε1/ε2_at_633_nm": 1.1, "colour_CIELAB": {"L*": 89, "a*": -2, "b*": -2, "C*": 3}, "sunlight_absorbed_by_an_opaque_piece_percent": 18, "daylight_through_a_10_nm_film_percent": 26, "width_of_hyperbolic_range_eV": 0.0, "absorption_of_a_small_sphere_in_water_um2_per_um3": {"400 to 700 nm": 16, "700 to 1350 nm": 2.3}, "mean_interband_ε2_from_800_to_2500_nm": 26}, "structure": {"cell": {"a": 4.586, "c": 22.533}, "sites": [["Mg", "6c", 0, 0, 0.1223], ["Mg", "6c", 0, 0, 0.3725], ["Pd", "3a", 0, 0, 0], ["Ag", "3b", 0, 0, 0.5], ["Au", "6c", 0, 0, 0.2494]], "relaxed_in": "r²SCAN", "starting_structure": "a calculated one from the Alexandria database"}, "ground_state": {"method": "r²SCAN", "program": "dft", "energy_above_hull_meV_per_atom": 0, "magnetic_order": "none"}, "notes_on_the_results": {"notes": ["The free electrons' plasma energy is 7.18 eV (7.5 across c and 6.5 along c). The plasmon is given for light polarised across c, where the crystal conducts best. That polarisation's ε₁ first rises through zero at 7.62 eV, but with an ε₂ of 2.0 that is too damped to count as a plasmon. With such a loss a zero counts only if its width is under a fifth of its energy, and this one's width is more than that energy. That polarisation has no plasmon up to 23 eV. By axis, the lowest plasmons are: none under 8 eV (a zero at 7.62 eV is too damped) across c and 7.76 eV along c.", "Up to 8 eV, the mean ε₂ of the transitions between bands has local peaks of 14 at 2.1 eV and 4.1 at 5.4 eV. For light polarised across c, the ε₂ of the transitions between bands is already over 1 at 0.3 eV, the lowest energy that is looked at, so no onset is given.", "Between 0.5 and 5 eV, a small sphere of it in water absorbs with its most prominent peak at 4.21 eV, where its cross-section for each volume is 178 μm² per μm³ and ε is −3.0 + 2.4i. The sphere's plasmon needs ε₁ near −3.5 and a small ε₂.", "From 7.62 eV to 7.75 eV, ε₁ is negative for one polarisation and positive for another. But to count as hyperbolic it has to be larger in size than ε₂ in both, and no such range is 0.05 eV wide. Within that stretch it comes nearest at 7.67 eV, where ε is 0.02 + 2.0i across c and −0.02 + 2.0i along c."]}, "run_times": {"this_property": ["r²SCAN single point with independent-particle optics (8 atoms, 500 k-points, 105 bands, k·p interpolation between the k-points): 64 s on 4 vCPUs (AMD EPYC)."]}}